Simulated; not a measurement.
{"formula": "SbSCl9", "space_group": "R-3m", "property": "effective masses", "method": {"name": "r²SCAN+rVV10 without spin–orbit coupling or phonons, as the bare bands' conductivity masses, averaged over each edge's carriers at 300 K", "program": "The DFT code and BoltzTraP2 26.3.1"}, "notes": ["A carrier's mass is the harmonic mean over directions.", "The distance to the next band is the least at one k-point, among the states within 0.1 eV of the edge.", "A density-of-states mass gives the effective density of states at 300 K, and can lie under the conductivity mass where a band isn't parabolic.", "Coordinates of k are in the reciprocal axes of the conventional cell.", "The remaining notes are on the crystal's structure and ground state.", "In a crystal of molecules, the gap in r²SCAN+rVV10 was typically 35 to 45% narrower than by G₀W₀ in our tests."], "structure": {"cell": {"a": 10.504, "c": 18.16}, "sites": [["Sb", "3a", 0, 0, 0], ["Sb", "3b", 0, 0, 0.5], ["S", "6c", 0, 0, 0.2075], ["Cl", "18h", 0.0994, 0.9006, 0.746], ["Cl", "18h", 0.108, 0.892, 0.0754], ["Cl", "18h", 0.1074, 0.8926, 0.4242]], "relaxed_in": "r²SCAN+rVV10", "starting_structure": "a calculated one from the Materials Project"}, "values": {"electron_mass_mₑ": 4.1, "electron_masses_by_direction_mₑ": {"in the ab plane": 2.8, "along c": 37}, "electron_density_of_states_mass_mₑ": 4.8, "effective_density_of_conduction_states_at_300_K_per_cm3": 2.6e+20, "conduction_bottom_at": "zone-boundary point k = (0, 0, 1.5)", "distance_to_the_next_conduction_band_eV": 0.22, "hole_mass_mₑ": 8.0, "hole_masses_by_direction_mₑ": {"in the ab plane": 5.7, "along c": 42}, "hole_density_of_states_mass_mₑ": 6.4, "effective_density_of_valence_states_at_300_K_per_cm3": 4e+20, "valence_top_at": "Γ", "distance_to_the_next_valence_band_eV": 0.01}, "ground_state": {"method": "r²SCAN+rVV10", "program": "dft", "energy_above_hull_meV_per_atom": 0, "magnetic_order": "none"}, "notes_on_the_results": {"on_the_method": {"known_error": "We have no test on crystals of molecules or on bands as narrow as its electrons' and holes', whose masses depend strongly on the functional, and whose real carriers often hop as small polarons."}}, "run_times": {"this_property": ["r²SCAN+rVV10 single point with band energies, 4 runs (22 atoms, 3×3×3 k-mesh): from 9 s (bands at 16 k-points) to 40 s (bands at 320 k-points) on 16 vCPUs (AMD EPYC), summing to 1.8 min.", "r²SCAN+rVV10 single point with band energies (22 atoms, 3×3×3 k-mesh, bands at 3 k-points): 12 s on 4 vCPUs (AMD EPYC).", "BoltzTraP2, band interpolation and Boltzmann transport (22 atoms, 10 bands, 93 irreducible k-points): 3 s on 4 vCPUs (AMD EPYC).", "Together these used 29 vCPU-minutes."]}}